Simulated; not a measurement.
{"formula": "Pd2HfF8", "space_group": "C2/m", "property": "infrared spectrum", "method": {"name": "r²SCAN, from the harmonic vibrations at Γ and the Born charges, with those charges from Berry phases, and with the electronic permittivity in HSE06", "program": "dft", "known_error": "In our tests of r²SCAN on 200 measured infrared and Raman lines of 41 crystals, half of the frequencies were within 1.6% and nine in ten within 7%, soft ones worst, but no intensity was compared with a measurement; none of those tests was on a magnet."}, "notes": ["In our tests HSE06's electronic permittivity was 5% below the measured one in MnO, and 7 to 25% below PBEsol+U's in four oxides.", "By symmetry, the optical modes are 9Ag + 6Bg, seen in Raman spectra alone; and 6Au + 9Bu, seen in infrared spectra alone.", "Only a few kinds of bond are examined in naming a mode's motion, so it may also stretch others.", "The magnetic order has less symmetry than the atoms, and the modes are averaged over its domains, so any splitting that it causes is left out.", "The lines are at their harmonic, transverse frequencies. Stability away from Γ wasn't calculated. Intensities are areas, averaged over directions and for a mole of the formula as it's written. A relative one has the largest as 100, and is null where symmetry forbids the line. Brackets give the direction of the field that is absorbed. Only the main shares of the kinetic energy are given.", "The values leave out spin–orbit coupling.", "The remaining notes are on the crystal's structure and ground state.", "r²SCAN can choose the wrong magnetic order, or give one to a crystal that really has none."], "caution": "The crystal's structure or ground state is in some doubt; see the notes after the results.", "structure": {"cell": {"a": 9.631, "b": 7.233, "c": 4.443, "beta": 96.59}, "sites": [["Pd", "4i", 0.377, 0, 0.7351], ["Hf", "2a", 0, 0, 0], ["F", "4i", 0.1534, 0, 0.7352], ["F", "4i", 0.3969, 0, 0.2407], ["F", "8j", 0.1057, 0.2013, 0.2388]], "relaxed_in": "r²SCAN", "starting_structure": "a calculated one from the Alexandria database"}, "values": {"infrared_active_lines": 15, "strongest_line_cm-1": 449, "its_intensity_km_per_mol": 1095, "total_intensity_km_per_mol": 3555, "highest_polar_longitudinal_frequency_cm-1": 603, "lines": [{"frequency_cm-1": 76, "symmetry": "Bu (⊥ b)", "relative_intensity": 0, "raman_active": false, "kinetic_energy": "Pd 42%, Hf 40%, F 18%"}, {"frequency_cm-1": 78, "symmetry": "Bg", "relative_intensity": null, "raman_active": true, "kinetic_energy": "F 79%, Pd 21%"}, {"frequency_cm-1": 87, "symmetry": "Ag", "relative_intensity": null, "raman_active": true, "kinetic_energy": "F 75%, Pd 25%"}, {"frequency_cm-1": 116, "symmetry": "Ag", "relative_intensity": null, "raman_active": true, "kinetic_energy": "Pd 87%"}, {"frequency_cm-1": 117, "symmetry": "Bg", "relative_intensity": null, "raman_active": true, "kinetic_energy": "F 56%, Pd 44%"}, {"frequency_cm-1": 118, "symmetry": "Bu (⊥ b)", "relative_intensity": 3, "raman_active": false, "kinetic_energy": "F 52%, Pd 31%, Hf 17%"}, {"frequency_cm-1": 123, "symmetry": "Au (∥ b)", "relative_intensity": 0, "raman_active": false, "kinetic_energy": "F 83%"}, {"frequency_cm-1": 155, "symmetry": "Au (∥ b)", "relative_intensity": 0, "raman_active": false, "kinetic_energy": "F 75%, Hf 18%"}, {"frequency_cm-1": 174, "symmetry": "Au (∥ b)", "relative_intensity": 12, "raman_active": false, "kinetic_energy": "F 86%"}, {"frequency_cm-1": 183, "symmetry": "Bg", "relative_intensity": null, "raman_active": true, "kinetic_energy": "F 99%"}, {"frequency_cm-1": 188, "symmetry": "Bu (⊥ b)", "relative_intensity": 10, "raman_active": false, "kinetic_energy": "F 57%, Hf 38%"}, {"frequency_cm-1": 189, "symmetry": "Ag", "relative_intensity": null, "raman_active": true, "kinetic_energy": "Pd 61%, F 39%"}, {"frequency_cm-1": 213, "symmetry": "Bg", "relative_intensity": null, "raman_active": true, "kinetic_energy": "F 97%"}, {"frequency_cm-1": 222, "symmetry": "Au (∥ b)", "relative_intensity": 0, "raman_active": false, "kinetic_energy": "F 72%, Pd 20%"}, {"frequency_cm-1": 234, "symmetry": "Bu (⊥ b)", "relative_intensity": 20, "raman_active": false, "kinetic_energy": "F 77%, Hf 15%"}, {"frequency_cm-1": 257, "symmetry": "Ag", "relative_intensity": null, "raman_active": true, "kinetic_energy": "F 100%"}, {"frequency_cm-1": 267, "symmetry": "Bu (⊥ b)", "relative_intensity": 3, "raman_active": false, "kinetic_energy": "F 95%"}, {"frequency_cm-1": 268, "symmetry": "Bg", "relative_intensity": null, "raman_active": true, "kinetic_energy": "F 71%, Pd 29%"}, {"frequency_cm-1": 282, "symmetry": "Au (∥ b)", "relative_intensity": 13, "raman_active": false, "kinetic_energy": "F 69%, Pd 25%"}, {"frequency_cm-1": 304, "symmetry": "Bu (⊥ b)", "relative_intensity": 49, "raman_active": false, "kinetic_energy": "F 85%"}, {"frequency_cm-1": 313, "symmetry": "Ag", "relative_intensity": null, "raman_active": true, "kinetic_energy": "F 89%"}, {"frequency_cm-1": 331, "symmetry": "Ag", "relative_intensity": null, "raman_active": true, "kinetic_energy": "F 95%"}, {"frequency_cm-1": 335, "symmetry": "Ag", "relative_intensity": null, "raman_active": true, "kinetic_energy": "F 90%"}, {"frequency_cm-1": 352, "symmetry": "Bu (⊥ b)", "relative_intensity": 19, "raman_active": false, "kinetic_energy": "F 80%, Pd 18%"}, {"frequency_cm-1": 449, "symmetry": "Au (∥ b)", "relative_intensity": 100, "raman_active": false, "kinetic_energy": "F 87%", "motion": "stretches Hf–F"}, {"frequency_cm-1": 471, "symmetry": "Bu (⊥ b)", "relative_intensity": 49, "raman_active": false, "kinetic_energy": "F 89%", "motion": "stretches Hf–F"}, {"frequency_cm-1": 485, "symmetry": "Bg", "relative_intensity": null, "raman_active": true, "kinetic_energy": "F 99%", "motion": "stretches Hf–F"}, {"frequency_cm-1": 502, "symmetry": "Ag", "relative_intensity": null, "raman_active": true, "kinetic_energy": "F 100%", "motion": "stretches Hf–F"}, {"frequency_cm-1": 511, "symmetry": "Bu (⊥ b)", "relative_intensity": 43, "raman_active": false, "kinetic_energy": "F 91%", "motion": "stretches Hf–F"}, {"frequency_cm-1": 625, "symmetry": "Ag", "relative_intensity": null, "raman_active": true, "kinetic_energy": "F 100%", "motion": "stretches Hf–F"}]}, "ground_state": {"method": "r²SCAN", "program": "dft", "energy_above_hull_meV_per_atom": 69, "magnetic_order": "antiferromagnetic"}, "notes_on_the_results": {"notes": ["The Born charges, as means over directions and each element's atoms, are 2.47 for Pd, 5.07 for Hf and −1.25 for F. A line's dipole needn't follow from the mean Born charges, since their principal values run from −2.61 to −0.45 for F.", "The remaining notes are on the crystal's structure and ground state.", "Without a U, the gap in r²SCAN of a compound with moments on an open d shell can be several times too narrow."]}, "run_times": {"this_property": ["r²SCAN finite-difference Γ-point phonons with their ground state (22 atoms, 60 k-points, spin-polarised): 26 min on 16 vCPUs (Intel Xeon).", "r²SCAN single point with Berry-phase polarisation, 34 runs (22 atoms, 80 k-points, spin-polarised): 25 to 68 s each on 16 vCPUs, summing to 26 min.", "HSE06 single point (22 atoms, 18 k-points, spin-polarised): 58 s on 16 vCPUs (Intel Xeon).", "HSE06 DFPT permittivity and Born charges with their ground state (22 atoms, 18 k-points, further k-points of its own for the field's response, spin-polarised): 20 min on 32 vCPUs (Intel Xeon).", "Together these used 25 vCPU-hours."]}}